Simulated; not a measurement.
{"formula": "C12H18F4O6", "space_group": "P2_12_12", "property": "refractive index and optical absorption", "method": {"name": "r²SCAN+rVV10 by independent particles, moved to HSE06's gap, without excitons, local fields, phonons or spin–orbit coupling", "program": "dft", "known_error": "In our tests on three crystals of molecules or rare-gas atoms the refractive index was 6 to 9% too high, partly because their relaxed cells are denser than the measured ones."}, "notes": ["The onsets rest on HSE06's gap, which is too narrow in such crystals, and leave out excitons, which lower a real edge and so take back much of that error, or reverse it. In our two tests, that gap lay 0.3 and 0.4 eV above the measured edge of absorption.", "Coordinates of k are in the reciprocal axes of the conventional cell.", "The remaining notes are on the crystal's structure and ground state.", "In a crystal of molecules, the gap in r²SCAN+rVV10 was typically 35 to 45% narrower than by G₀W₀ in our tests."], "values": {"refractive_index_at_long_wavelengths": 1.52, "electronic_permittivity": 2.31, "refractive_index_at_589_nm": 1.53, "refractive_index_at_589_nm_by_polarisation": {"along a": 1.54, "along b": 1.52, "along c": 1.54}, "birefringence_at_long_wavelengths": 0.02, "birefringence_at_589_nm": 0.021, "abbe_number": 74, "onset_of_direct_absorption_at_1_per_μm_eV": 7.08, "onset_above_band_gap_eV": 0.04, "onset_of_direct_absorption_at_10_per_μm_eV": 7.42, "direct_absorption_at_589_nm_per_μm": 0, "efficiency_of_an_ideal_solar_cell_0.5_μm_thick_by_direct_absorption_percent": 0.0}, "structure": {"cell": {"a": 5.083, "b": 18.275, "c": 7.603}, "sites": [["C", "4c", 0.0873, 0.1748, 0.3496], ["C", "4c", 0.0732, 0.3954, 0.0923], ["C", "4c", 0.0992, 0.0933, 0.3924], ["C", "4c", 0.1262, 0.4775, 0.0895], ["C", "4c", 0.0963, 0.8139, 0.1939], ["C", "4c", 0.1819, 0.8491, 0.8991], ["H", "4c", 0.0442, 0.6185, 0.2081], ["H", "4c", 0.0445, 0.621, 0.9785], ["H", "4c", 0.1429, 0.2344, 0.5582], ["H", "4c", 0.0481, 0.8667, 0.7956], ["H", "4c", 0.1812, 0.0598, 0.2869], ["H", "4c", 0.2859, 0.1918, 0.31], ["H", "4c", 0.2453, 0.4916, 0.974], ["H", "4c", 0.2443, 0.4922, 0.2048], ["H", "4c", 0.2733, 0.2914, 0.1184], ["O", "4c", 0.0063, 0.7854, 0.4927], ["O", "4c", 0.0263, 0.8558, 0.0601], ["O", "4c", 0.2194, 0.2718, 0.8038], ["F", "4c", 0.1496, 0.9314, 0.4294], ["F", "4c", 0.2456, 0.0833, 0.54]], "relaxed_in": "r²SCAN+rVV10", "starting_structure": "a measured one from the Crystallography Open Database"}, "ground_state": {"method": "r²SCAN+rVV10", "program": "dft", "energy_above_hull_meV_per_atom": 231, "magnetic_order": "none"}, "notes_on_the_results": {"notes": ["Every transition is moved up by 1.38 eV, which makes the least direct gap 7.07 eV, as in HSE06. The band gap in HSE06 is 7.04 eV, and without phonons nothing is absorbed between the two.", "The transition across r²SCAN+rVV10's least direct gap, at a point near k = (0.39, 0.02, 0.01), is weak: its Kane energy 2|p|²/m is 0.05 eV, as a mean over polarisations (0.15 along a, 0.00 along b and 0.00 along c). Several states lie at each end, and the Kane energy is summed over those at one end. The first transition at that point whose mean Kane energy is 1 eV or more lies 0.99 eV higher.", "The polarisations' onsets lie close together: their spread, from where one reaches 1 per μm to where all do, is 0.02 eV.", "Up to 14 eV, the mean ε₂, smoothed by 0.1 eV, has peaks of 0.95 at 8.1 eV, 0.76 at 8.6 eV and 0.88 at 9.4 eV.", "The remaining notes are on the crystal's structure and ground state.", "Its volume ends 6% smaller than in the measured structure from which it began. The calculation leaves out thermal and zero-point expansion."]}, "run_times": {"this_property": ["HSE06 single point with band energies (80 atoms, 8 k-points, bands at 7 k-points): 3.0 min on 16 vCPUs (Intel Xeon).", "r²SCAN+rVV10 single point with independent-particle optics (80 atoms, 24 k-points, 12-point k-mesh for the optics, 320 bands, k·p interpolation between the k-points): 95 s on 16 vCPUs (Intel Xeon).", "r²SCAN+rVV10 single point with independent-particle optics (80 atoms, 24 k-points, 1 k-point for the optics, 133 empty bands): 92 s on 16 vCPUs (Intel Xeon).", "Together these used 98 vCPU-minutes."]}}